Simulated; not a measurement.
{"formula": "Mg3Cu2Zn2P4", "space_group": "P-3m1", "property": "phonon spectrum", "method": {"name": "harmonic phonons by finite displacements in r²SCAN", "program": "Our DFT code for the forces and phonopy 4.13 for the interpolation, with our own scripts for the force constants and sums", "known_error": "In our tests of r²SCAN, 11 of 136 crystals with a measured structure had an imaginary mode, and in 7 crystals whose lowest mode was at 20i to 73i cm⁻¹, VASP's lay within 9 cm⁻¹ of it."}, "notes": ["The electrons are smeared by 0.15 eV, which weakens any anomaly that comes from the Fermi surface.", "The zone's boundary is listed only where a wave doubles the cell.", "The k-points can move a metal's low modes far: in our tests a denser mesh raised one by half in one metal, and made a large imaginary one real in another.", "A negative frequency is an imaginary one.", "Wavevectors q are in the reciprocal axes of the conventional cell."], "caution": "Some of these results are doubtful; see the notes after them.", "structure": {"cell": {"a": 3.911, "c": 13.509}, "sites": [["Mg", "1a", 0, 0, 0], ["Mg", "2c", 0, 0, 0.2588], ["Cu", "2d", "1/3", "2/3", 0.1335], ["Zn", "2d", "1/3", "2/3", 0.5643], ["P", "2d", "1/3", "2/3", 0.3769], ["P", "2d", "1/3", "2/3", 0.8705]], "relaxed_in": "r²SCAN", "starting_structure": "a calculated one from the Open Quantum Materials Database"}, "values": {"has_imaginary_modes": null, "highest_frequency_cm-1": 382, "optical_frequencies_at_gamma_cm-1": [48, 48, 54, 54, 68, 89, 90, 90, 132, 136, 147, 147, 169, 169, 170, 170, 183, 194, 257, 257, 263, 268, 275, 275, 298, 317, 318, 318, 324, 324], "frequencies_at_zone_boundary_cm-1": {"L": [-8, 50, 62, 73, 76, 78, 103, 107, 131, 132, 148, 149, 151, 161, 164, 176, 179, 180, 191, 194, 199, 228, 240, 252, 257, 274, 294, 328, 335, 349, 356, 371, 373], "M": [-6, 49, 61, 73, 77, 78, 104, 107, 129, 135, 146, 149, 151, 160, 165, 176, 179, 179, 193, 193, 201, 225, 241, 250, 258, 274, 294, 328, 335, 349, 356, 371, 373], "A": [24, 24, 28, 28, 57, 62, 70, 70, 85, 85, 93, 117, 140, 149, 149, 165, 165, 172, 172, 194, 257, 258, 258, 266, 273, 275, 275, 281, 319, 319, 320, 324, 324]}, "dispersion_cm-1": {"(ζ, 0, 0)": {"ζ = 0": [0, 0, 0, 48, 48, 54, 54, 68, 89, 90, 90, 132, 136, 147, 147, 169, 169, 170, 170, 183, 194, 257, 257, 263, 268, 275, 275, 298, 317, 318, 318, 324, 324], "ζ = 1/4*": [44, 49, 56, 63, 66, 72, 103, 107, 116, 119, 136, 146, 150, 157, 159, 161, 165, 174, 188, 189, 194, 242, 247, 258, 267, 282, 285, 296, 305, 334, 341, 345, 349], "ζ = 1/2": [-6, 49, 61, 73, 77, 78, 104, 107, 129, 135, 146, 149, 151, 160, 165, 176, 179, 179, 193, 193, 201, 225, 241, 250, 258, 274, 294, 328, 335, 349, 356, 371, 373]}, "(ζ, ζ, 0)": {"ζ = 0": [0, 0, 0, 48, 48, 54, 54, 68, 89, 90, 90, 132, 136, 147, 147, 169, 169, 170, 170, 183, 194, 257, 257, 263, 268, 275, 275, 298, 317, 318, 318, 324, 324], "ζ = 1/3*": [31, 31, 83, 83, 107, 120, 123, 127, 127, 144, 144, 149, 165, 165, 167, 172, 172, 172, 189, 203, 203, 218, 218, 248, 248, 308, 310, 310, 324, 348, 348, 377, 382], "ζ = 1/2": [-6, 49, 61, 73, 77, 78, 104, 107, 129, 135, 146, 149, 151, 160, 165, 176, 179, 179, 193, 193, 201, 225, 241, 250, 258, 274, 294, 328, 335, 349, 356, 371, 373]}, "(0, 0, ζ)": {"ζ = 0": [0, 0, 0, 48, 48, 54, 54, 68, 89, 90, 90, 132, 136, 147, 147, 169, 169, 170, 170, 183, 194, 257, 257, 263, 268, 275, 275, 298, 317, 318, 318, 324, 324], "ζ = 1/4*": [13, 13, 34, 38, 38, 63, 63, 72, 88, 88, 89, 124, 139, 148, 148, 167, 167, 171, 171, 188, 224, 257, 257, 259, 270, 275, 275, 297, 319, 319, 319, 324, 324], "ζ = 1/2": [24, 24, 28, 28, 57, 62, 70, 70, 85, 85, 93, 117, 140, 149, 149, 165, 165, 172, 172, 194, 257, 258, 258, 266, 273, 275, 275, 281, 319, 319, 320, 324, 324]}}, "density_of_states": {"bin_width_cm-1": 20, "percent_of_modes": [1, 2, 5, 7, 5, 7, 7, 9, 11, 8, 4, 3, 5, 4, 5, 3, 5, 6, 3, 0], "percent_imaginary": "<0.1"}, "mean_frequency_cm-1": null, "zero_point_energy_meV_per_atom": null, "vibrational_entropy_J_per_K_mol_atoms": null, "isochoric_heat_capacity_J_per_K_mol_atoms": null}, "ground_state": {"method": "r²SCAN", "program": "our DFT code", "energy_above_hull_meV_per_atom": 27, "magnetic_order": "none"}, "notes_on_the_results": {"notes": ["The force constants are from frozen waves at 4 distinct wavevectors, on a superlattice that is at least 7 Å across. The softest waves were calculated again with more k-points. One more wave was calculated, where the interpolation was imaginary.", "It isn't settled whether any mode is imaginary. The lowest calculated mode is 8i cm⁻¹ at q = (1/2, 0, 1/4). That mode's stiffness is within the calculation's noise of zero. It has 79% of its kinetic energy on Cu and 18% on Mg, and moves the atoms mostly along c. Cu moves furthest.", "The sums over the modes don't count as values, since they need every mode to be real, which is in doubt. With every imaginary mode taken as a real one of the same size, the sums over the zone give a mean frequency of 191 cm⁻¹, a zero-point energy of 35.5 meV per atom, and at 298 K an entropy of 32.1 and a heat capacity of 22.9 J/(K·mol of atoms).", "It's calculated as a metal, without LO–TO splitting, so if the real crystal has a gap, the top of each band of modes may be too low.", "The dispersion's lines are in the reciprocal axes of the conventional cell, and run from Γ up to the wave that doubles the primitive cell. A point with * is interpolated, which is least sure for the lowest branches, and can make a real mode imaginary. On a superlattice under 10 Å across, a low mode with * can be off by half or more, as one was in our test of HfVGe. Here the interpolation may well make the lowest modes too soft.", "The remaining notes are on the crystal's structure and ground state.", "The ground state's bands, in r²SCAN, touch or overlap only slightly, and that functional can close a real gap."]}, "run_times": {"this_property": ["Our DFT code, r²SCAN single point, 2 runs (11 atoms): 23 s (576 k-points) and 34 s (484 k-points) on 4 vCPUs (AMD EPYC).", "Our DFT code, r²SCAN single point, 84 runs: from 22 s (11 atoms, 576 k-points) to 2.5 min (22 atoms, 648 k-points) on 16 vCPUs, summing to 1.9 h.", "phonopy, phonon spectrum and thermal properties from given force constants (11 atoms): 2 s on 4 vCPUs (AMD EPYC).", "phonopy, phonon density of states from given force constants (11 atoms): 1 s on 4 vCPUs (AMD EPYC).", "phonopy, phonon dispersion from given force constants (11 atoms): 1 s on 4 vCPUs (AMD EPYC).", "Together these used 30 vCPU-hours."]}}